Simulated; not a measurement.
{"material": "Pt3Zn", "space_group": "Pm-3m (221)", "method": "Plane-wave PAW DFT in our DFT code, on a perfect, fully ordered crystal, which may really be disordered, or stable only at another pressure or temperature. The main method, r²SCAN, relaxed it at 0 K within its space group, and searched its primitive cell for a lower electronic or magnetic state. Its Fermi surface is in r²SCAN, PBEsol, LAK (the meta-GGA of Lebeda, Aschebrock and Kümmel), HSE06 and r²SCAN with spin–orbit coupling, all from that structure and any moments, with no further search. Spin–orbit coupling is left out unless it's named. The interpolated bands were cut into sheets at a row of energies, for a thermal mean at 295 K, and Chambers's formula was summed over the electrons' semiclassical orbits on them, without magnetic breakdown. Except in any section on phonons, the scattering isn't calculated. Every state is assumed to have either the same mean free path λ or the same relaxation time, whose size then cancels from the weak-field Hall coefficient.", "definitions": "The Hall tensor R is that of E = (R B) × J, and is negative for electrons. Its mean is a third of its trace. The Hall density is 1/|eR|, from that mean, and counts the carriers only for a single round pocket. ρλ is the resistivity times an equal path, and its mean is that of the mean conductivity. The Hall mobility is the size of the mean R over the mean resistivity, so in an anisotropic metal it mixes directions. It's left out where the anisotropy is extreme, or puts it above the mobility for every choice of axes. The ballistic conductance is per area of the named plane. x lies along a, y in the plane of a and b, and z at right angles to both.", "tests": "Our tests, as shares of a Hall tensor's largest component (or of 0.5e-10 m³/C, if that is more), for assumed scattering: in the main method, finer meshes and sheets moved about 4,000 metals' tensors at 0 K by a median 0.3%, about one in 100 by over 10%, and the worst by 56%. Our own sum over the triangles stands in for the orbits where the usual sheets failed, where ρλ differs over tenfold between directions, or where the tensors at 0 and 295 K lie very far apart. In PBEsol, VASP with BoltzTraP2 repeated 131 cells of up to 8 atoms within a median 2.5% for equal paths and 5% for equal times, though a tenth were over about 20% off, and the worst 73%. The finer settings moved the mean transverse magnetoresistance at 100 T nm by a median 0.3% of itself and up to 20%, where it's over 0.001%. HSE06's k-mesh is twice as coarse as the others', and neither it nor the phonons' meshes were tested.", "lab_check": "Our Hall coefficients missed their lab check, which was fixed beforehand for equal paths. In 15 nonmagnetic compounds at room temperature, two of them silicides and none an aluminide, the main method's differed from the measured ones by a median 59%, with one sign wrong, and 5 of 14 elements' signs were wrong too. For equal times the compounds' differed by 57%, with no sign wrong. With the phonons' own scattering they differed by 39%, with no sign wrong, in the 14 that gave a value. Most of the measurements are of films or were read off figures, and three doubtful ones were left out. Other studies of three of our worst misses, which we looked for only afterwards, differ from those used by up to tenfold and lie nearer to ours, so these figures may overstate our errors up to twofold.", "series": ["Crystals in Pm-3m with 3 Pt and 1 X in the primitive cell: Hall coefficients"], "doubts": ["Some of these results are doubtful; see the notes after them."], "with_the_phonons'_scattering": {"method": "The linearised Boltzmann equation was solved at 295 K, at each functional's own 0 K lattice and without spin–orbit coupling, with harmonic phonons and their couplings from density-functional perturbation theory. It leaves out thermal expansion, anharmonicity, defects and all other scattering. The mean free path is ρλ over the resistivity, averaged over three axes.", "by_method": {"r²SCAN": {"Hall_coefficient_1e-10_m3_C": 0.815, "resistivity_uohm_cm": 14.9, "mean_free_path_nm": 4.49, "Hall_mobility_cm2_V_s": 5.5, "cell_lengths_A": [3.896, 3.896, 3.896]}, "PBEsol": {"Hall_coefficient_1e-10_m3_C": 0.88, "resistivity_uohm_cm": 13.3, "mean_free_path_nm": 5.06, "Hall_mobility_cm2_V_s": 6.6, "cell_lengths_A": [3.875, 3.875, 3.875]}, "RPBE": {"Hall_coefficient_1e-10_m3_C": 0.868, "resistivity_uohm_cm": 16.9, "mean_free_path_nm": 4.02, "Hall_mobility_cm2_V_s": 5.1, "cell_lengths_A": [3.955, 3.955, 3.955]}}, "the_resistivity's_lab_check": "This method missed its lab check. At room temperature the main method differed from the measured phonon-limited resistivities of 10 compounds by a factor of 1.6 on average (7 too low). Studies of one compound can differ by 70%. It differed from 16 less certain values, most of which include defects' resistance, by a factor of 1.9 on average (15 too low)."}, "Hall_coefficient_at_295_K_for_assumed_scattering_1e-10_m3_C": {"r²SCAN": {"equal_mean_free_paths": 0.614, "equal_relaxation_times": 0.763}, "PBEsol": {"equal_mean_free_paths": 0.568, "equal_relaxation_times": 0.886}, "LAK": {"equal_mean_free_paths": 0.663, "equal_relaxation_times": 0.697}, "HSE06": {"equal_mean_free_paths": 0.276, "equal_relaxation_times": 0.682}, "r²SCAN with spin–orbit coupling": {"equal_mean_free_paths": 0.032, "equal_relaxation_times": 0.601}}, "its_mean_for_equal_paths": {"sign": "It's within 0.05e-10 m³/C of zero in at least one method, so its sign is unsure.", "range_across_methods_1e-10_m3_C": 0.631, "as_percent_of_their_mean_size": 150.0}, "from_that_mean": {"r²SCAN": {"sign": "as of holes", "Hall_density_1e22_per_cm3": 10.2, "Hall_density_per_atom": 1.5, "Hall_mobility_for_each_nm_of_path_cm2_V_s": 0.918}, "PBEsol": {"sign": "as of holes", "Hall_density_1e22_per_cm3": 11.0, "Hall_density_per_atom": 1.62, "Hall_mobility_for_each_nm_of_path_cm2_V_s": 0.835}, "LAK": {"sign": "as of holes", "Hall_density_1e22_per_cm3": 9.42, "Hall_density_per_atom": 1.39, "Hall_mobility_for_each_nm_of_path_cm2_V_s": 1.0}, "HSE06": {"sign": "as of holes", "Hall_density_1e22_per_cm3": 22.7, "Hall_density_per_atom": 3.35, "Hall_mobility_for_each_nm_of_path_cm2_V_s": 0.367}}, "by_band_in_r²SCAN_for_equal_paths": {"about": "The bands near the Fermi level, upwards in energy, but for those with next to no part. Two that a screw axis sticks together on a face of the zone count as one.", "bands": [{"percent_of_the_conductivity": 1.5, "part_of_the_mean_Hall_coefficient_1e-10_m3_C": 0.093}, {"percent_of_the_conductivity": 1.9, "part_of_the_mean_Hall_coefficient_1e-10_m3_C": 0.107}, {"percent_of_the_conductivity": 3.1, "part_of_the_mean_Hall_coefficient_1e-10_m3_C": 0.134}, {"percent_of_the_conductivity": 42.1, "part_of_the_mean_Hall_coefficient_1e-10_m3_C": 0.787}, {"percent_of_the_conductivity": 51.3, "part_of_the_mean_Hall_coefficient_1e-10_m3_C": -0.507}]}, "magnetoresistance": {"about": "The rise of the resistivity in a field, in % and to no finer than 0.001, for equal paths. It depends only on the field times the path. A mean is over fields and currents along x, y and z. These values have no lab check.", "transverse_mean": {"r²SCAN": {"100 T nm": 0.87, "1000 T nm": 34.0}, "PBEsol": {"100 T nm": 0.85, "1000 T nm": 33.0}, "LAK": {"100 T nm": 0.91, "1000 T nm": 34.0}, "HSE06": {"100 T nm": 0.8, "1000 T nm": 30.0}, "r²SCAN with spin–orbit coupling": {"100 T nm": 0.86, "1000 T nm": 39.0}}, "longitudinal_mean": {"r²SCAN": {"100 T nm": 0.37, "1000 T nm": 10.0}, "PBEsol": {"100 T nm": 0.36, "1000 T nm": 9.9}, "LAK": {"100 T nm": 0.4, "1000 T nm": 11.0}, "HSE06": {"100 T nm": 0.28, "1000 T nm": 8.3}, "r²SCAN with spin–orbit coupling": {"100 T nm": 0.38, "1000 T nm": 13.0}}}, "Fermi_surface": {"r²SCAN": {"rho_lambda_1e-16_ohm_m2": 6.69, "mean_speed_1e5_m_s": 5.94, "ballistic_conductance_1e15_S_m2": {"(001)": 1.11, "(110)": 1.12, "(111)": 1.13}}, "PBEsol": {"rho_lambda_1e-16_ohm_m2": 6.81, "mean_speed_1e5_m_s": 5.67, "ballistic_conductance_1e15_S_m2": {"(001)": 1.09, "(110)": 1.1, "(111)": 1.11}}, "LAK": {"rho_lambda_1e-16_ohm_m2": 6.62, "mean_speed_1e5_m_s": 5.98, "ballistic_conductance_1e15_S_m2": {"(001)": 1.12, "(110)": 1.13, "(111)": 1.15}}, "HSE06": {"rho_lambda_1e-16_ohm_m2": 7.52, "mean_speed_1e5_m_s": 7.56, "ballistic_conductance_1e15_S_m2": {"(001)": 0.997, "(110)": 0.99, "(111)": 1.01}}, "r²SCAN with spin–orbit coupling": {"rho_lambda_1e-16_ohm_m2": 7.39, "mean_speed_1e5_m_s": 4.3, "ballistic_conductance_1e15_S_m2": {"(001)": 0.994, "(110)": 1.01, "(111)": 1.03}}}, "at_0_K": {"Hall_coefficient_1e-10_m3_C": {"r²SCAN": {"equal_mean_free_paths": 0.682, "equal_relaxation_times": 0.774}}, "largest_change_of_a_component_with_finer_meshes_and_sheets_in_r²SCAN": {"equal_mean_free_paths": {"1e-10_m3_C": 0.002, "percent_of_the_largest_component": 0.3}, "equal_relaxation_times": {"1e-10_m3_C": 0.0, "percent_of_the_largest_component": 0.0}}}, "second_code": {"method": "VASP 6.6.1's PBEsol bands on the same structure, interpolated by BoltzTraP2 and summed at 295 K by our own code. That interpolation converges slowly where bands cross, so its values on a coarser mesh are given too.", "Hall_coefficient_1e-10_m3_C_from_2600_distinct_k_points": {"equal_mean_free_paths": 0.583, "equal_relaxation_times": 0.926}, "Hall_coefficient_1e-10_m3_C_from_1140_distinct_k_points": {"equal_mean_free_paths": 0.581, "equal_relaxation_times": 0.954}, "largest_difference_from_dft's_PBEsol_as_percent_of_its_largest_component": {"equal_mean_free_paths": 2.5, "equal_relaxation_times": 4.5}}, "copper_calculated_likewise": {"Hall_coefficient_at_295_K_1e-10_m3_C": {"with_the_phonons'_scattering": {"r²SCAN": -0.399, "PBEsol": -0.389, "RPBE": -0.477}, "equal_mean_free_paths": {"r²SCAN": -0.357, "PBEsol": -0.358, "LAK": -0.35, "HSE06": -0.375}, "equal_relaxation_times": {"r²SCAN": -0.452, "PBEsol": -0.453, "LAK": -0.444, "HSE06": -0.472}}, "transverse_magnetoresistance_at_100_T_nm_percent": {"r²SCAN": 0.027, "PBEsol": 0.027, "LAK": 0.027, "HSE06": 0.028}}, "structure_in_r²SCAN": {"conventional_cell": {"lengths_A": [3.8957, 3.8957, 3.8957], "angles_deg": [90.0, 90.0, 90.0]}, "primitive_vectors_A": [[3.8957, 0.0, 0.0], [0.0, 3.8957, 0.0], [0.0, 0.0, 3.8957]], "fractional_sites": [["Pt", 0.0, 0.5, 0.5], ["Pt", 0.5, 0.0, 0.5], ["Pt", 0.5, 0.5, 0.0], ["Zn", 0.0, 0.0, 0.0]]}, "notes_on_the_results": {"doubts": ["In HSE06 the program warned of a possible lower state, with a gap or unpaired spins, though true metals can get that warning too. None was searched for."]}, "run_times": ["r²SCAN relaxation of the crystal, with a search for lower electronic states, in our DFT code (4 atoms): 42 s on 32 vCPUs (Intel Xeon).", "r²SCAN Fermi sheets at 295 K, with their orbits in a magnetic field, in our DFT code (4 atoms): 1,054 s on 16 vCPUs (AMD EPYC 9755).", "r²SCAN Fermi sheets at 0 K, with their orbits in a magnetic field, in our DFT code, 2 runs (4 atoms): 11 to 40 s each on 16 vCPUs (AMD EPYC, AMD EPYC 9R45).", "PBEsol Fermi sheets at 295 K, with their orbits in a magnetic field, in our DFT code (4 atoms): 450 s on 16 vCPUs (Intel Xeon).", "LAK Fermi sheets at 295 K, with their orbits in a magnetic field, in our DFT code (4 atoms): 517 s on 16 vCPUs (Intel Xeon).", "HSE06 Fermi sheets at 295 K, with their orbits in a magnetic field, in our DFT code (4 atoms): 235 s on 16 vCPUs (AMD EPYC).", "r²SCAN with spin–orbit coupling Fermi sheets at 295 K, with their orbits in a magnetic field, in our DFT code (4 atoms): 197 s on 16 vCPUs (AMD EPYC 9755).", "r²SCAN phonons and their Hall coefficient, in our DFT code (4 atoms): 1,001 s on 32 vCPUs (Intel Xeon).", "PBEsol relaxation of the crystal, with a search for lower electronic states, in our DFT code (4 atoms): 14 s on 32 vCPUs (AMD EPYC).", "PBEsol phonons and their Hall coefficient, in our DFT code (4 atoms): 562 s on 32 vCPUs (Intel Xeon).", "RPBE relaxation of the crystal, with a search for lower electronic states, in our DFT code (4 atoms): 22 s on 32 vCPUs (Intel Xeon).", "RPBE phonons and their Hall coefficient, in our DFT code (4 atoms): 530 s on 32 vCPUs (AMD EPYC)."]}